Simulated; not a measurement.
{"material": "amorphous SiO₂/largely crystalline HfO₂ with an oxide layer of 75% Nb and 25% Mo", "family": "dipole layers between amorphous silica and largely crystalline hafnia", "design": {"dopant": "Mo", "codopant": "Nb", "share": 75}, "added_cations_1e14_per_cm2": {"Mo": 1.81, "Nb": 5.44}, "method": "Learned potentials made this structure. NEP89 quenched the two films, and PET-MAD relaxed them, and then, with every mass set to 25 u, melted the middle of the stack at 5000 K, held it at 3200 K for 4.5 ps, cooled it to 1400 K in 9 ps and then to 100 K, and relaxed it. r²SCAN at 500 eV (PAW, Γ point, dipole correction) then relaxed it for up to 12 steps, towards 0.12 eV/Å. Atoms tagged 0 stayed where the potentials put them, and those tagged 2 moved as one body. The undoped stacks' and crystalline oxides' values were calculated beforehand in the DFT code, with the same PAW files. A threshold shift is the vacuum step of a blank, which is the same stack with a layer of HfO₂, less this stack's.", "check_against_measurements": "This method missed its check: for six elements, differences between mean shifts were 0.32 V off, where 0.25 was allowed and predicting no change gives 0.44. That supports a large change's direction, and not its size. The other quantities are unchecked. No measured shift was compared for Mo. No measured shift was compared for Nb.", "limits": "There is no silicon channel, gate metal or fixed charge, and the layer was put at the interface by hand. The potentials have no explicit long-range electrostatics. PET-MAD's energies favour large dipoles more than r²SCAN's do, so it probably exaggerates differences between layers. The slab's free faces can set its gap. The melt's height is fixed by an assumed volume for each oxide, which the added thickness mostly repeats.", "note": "This is one small glass. Its step scatters from glass to glass by 0.6 to 1.2 V, depending on the layer, so only the mean of many is a prediction. A state's shares are as the DFT code divides it among the atoms, and another division would give other shares.", "zero_of_the_shifts": "The blank only adds HfO₂ to HfO₂, which should shift nothing, yet its vacuum step lies 0.26 ± 0.05 V from that of the stack with no layer, for an unknown cause. So the zero of these shifts is unsure by about that much, and those from the blank were mostly more negative than the measured ones. This layer's mean shift is negative from the blank and positive from the stack with no layer, so the calculation doesn't show which way it moves a threshold.", "threshold_shift_of_all_cells_V": {"mean": -0.178, "standard_error": 0.065, "cells": 124, "mean_from_the_stack_with_no_layer": 0.084}, "r2SCAN": {"vacuum_step_hafnia_less_silica_eV": -0.88, "slab_gap_eV": 1.969, "highest_filled_state_shares": {"Si": 0.0, "O": 0.95, "Hf": 0.05, "Nb": 0.0, "Mo": 0.0}, "lowest_empty_state_shares": {"Si": 0.02, "O": 0.37, "Hf": 0.01, "Nb": 0.02, "Mo": 0.58}, "threshold_shift_V": -0.747, "largest_force_left_eV_per_angstrom": 0.417, "dopants": {"Mo": {"effective_coordination_number": 4.05, "oxygen_bond_angstrom": 1.805, "share_of_its_oxygens_on_Si": 0.44, "share_of_its_oxygens_on_Hf": 0.22}, "Nb": {"effective_coordination_number": 4.83, "oxygen_bond_angstrom": 1.924, "share_of_its_oxygens_on_Si": 0.18, "share_of_its_oxygens_on_Hf": 0.71}}, "Si_O_Si_bridges": 42, "oxygens_on_one_Si": 12, "O_O_bonds": 0}, "structure_from_the_learned_potentials": {"cell_angstrom": [10.5, 10.5, 30.0], "elements": "Si Si O O Si O O Si O Si Si Si O O O O Si Si O O O O Si O O O O O Si O Si O O O O O Si O Si O Si O O O O O O O O O Si O Si Si Si Si O Si O O O O O Si Si O O O O O O Si O O O O O O Hf O O O O O Hf O O Hf O Hf O O Hf O O O Hf Hf O Hf Hf O O Hf O O O O Hf Hf O Hf Hf Hf O O O O Hf O O O O O O O Hf O Hf Hf O O Hf O O O O Hf Hf Hf O Hf O O Nb O O O O O O O O O Mo Mo O O O Nb O Nb O O O Nb O Nb O O O O Nb", "tags": "10011110111001011101001010100101101010011100011111101000111000010011101011221221211222222111112112122221121222212121111222111111212221212121112211111111111111111111111111111", "positions_angstrom": [[5.787, 3.407, 11.923], [10.06, 7.42, 6.267], [2.42, 7.739, 7.406], [3.692, 7.792, 9.599], [8.95, 5.992, 14.271], [0.678, 3.604, 9.374], [3.88, 6.575, 11.782], [6.4, 3.985, 6.814], [7.044, 0.631, 11.053], [2.958, 2.958, 12.575], [1.608, 0.452, 12.016], [7.18, 6.887, 5.961], [9.618, 8.591, 7.319], [3.188, 3.83, 13.928], [2.889, 2.609, 8.33], [0.806, 9.149, 9.722], [1.188, 4.567, 10.586], [7.68, 3.766, 9.541], [6.654, 5.325, 5.871], [10.49, 4.909, 11.577], [2.307, 5.9, 5.61], [6.117, 7.909, 5.23], [7.137, 8.365, 14.14], [0.992, 3.598, 6.804], [4.186, 4.939, 9.759], [8.722, 7.001, 5.401], [9.664, 7.461, 10.97], [6.251, 1.048, 8.378], [8.091, 9.01, 7.684], [5.876, 7.476, 13.566], [3.432, 8.661, 8.256], [1.949, 0.875, 10.486], [1.84, 1.805, 12.888], [0.709, 1.144, 8.251], [6.318, 3.494, 10.406], [4.889, 4.062, 7.383], [9.252, 5.903, 11.32], [2.571, 5.163, 8.084], [4.986, 8.916, 5.855], [1.384, 7.899, 12.257], [1.498, 0.034, 9.175], [8.135, 5.009, 15.293], [0.806, 8.001, 5.363], [0.138, 6.085, 7.028], [6.625, 2.439, 6.232], [7.105, 2.987, 12.821], [8.317, 2.227, 9.465], [8.48, 5.864, 12.74], [0.177, 10.12, 11.968], [8.39, 5.074, 10.211], [3.396, 6.329, 10.256], [2.778, 10.134, 8.248], [0.352, 8.595, 11.232], [1.266, 2.675, 8.139], [3.678, 4.028, 8.45], [6.469, 0.862, 6.753], [5.705, 0.4, 13.261], [7.115, 0.114, 12.574], [9.578, 3.237, 13.926], [7.447, 4.266, 8.013], [7.717, 10.283, 6.697], [4.834, 8.659, 7.462], [3.55, 8.438, 5.169], [7.453, 0.806, 9.493], [1.484, 5.181, 6.858], [7.299, 7.582, 7.447], [2.346, 3.819, 11.387], [8.076, 9.82, 9.122], [6.291, 2.172, 15.254], [5.354, 0.035, 5.828], [7.621, 9.09, 12.75], [2.321, 7.546, 5.791], [7.956, 7.785, 21.077], [8.512, 2.46, 16.278], [3.586, 4.343, 24.78], [6.031, 7.837, 24.828], [4.771, 0.998, 20.255], [6.351, 6.086, 23.016], [7.468, 0.838, 23.296], [2.494, 4.415, 21.136], [3.63, 6.082, 22.82], [2.522, 9.656, 19.05], [2.722, 7.828, 20.98], [8.885, 9.585, 22.819], [7.468, 4.337, 23.302], [8.839, 7.838, 24.777], [3.585, 0.838, 24.771], [2.219, 7.835, 23.298], [6.026, 0.833, 24.821], [1.112, 4.39, 19.612], [2.204, 0.699, 21.162], [10.408, 0.761, 17.718], [3.658, 9.862, 20.724], [6.967, 7.634, 17.218], [8.832, 0.84, 24.772], [4.439, 3.407, 17.205], [1.517, 7.785, 19.144], [10.133, 6.085, 24.405], [1.619, 7.562, 17.158], [2.22, 4.337, 23.302], [4.884, 9.583, 24.399], [6.35, 2.588, 23.014], [1.105, 9.586, 23.018], [6.484, 7.582, 19.272], [2.849, 6.819, 14.215], [6.03, 4.332, 24.831], [1.799, 6.028, 10.223], [8.878, 2.591, 22.82], [4.882, 6.084, 24.407], [2.216, 0.837, 23.3], [3.629, 2.593, 22.821], [8.955, 5.851, 20.751], [7.471, 7.835, 23.301], [1.092, 0.628, 19.458], [1.1, 6.085, 23.01], [0.992, 2.705, 15.877], [2.754, 5.143, 16.351], [3.568, 1.269, 15.571], [8.65, 2.654, 20.597], [8.837, 4.343, 24.777], [3.632, 9.583, 22.815], [1.099, 2.586, 23.01], [7.136, 2.217, 19.061], [5.342, 9.116, 19.897], [5.58, 6.233, 20.439], [9.965, 1.013, 20.578], [8.91, 9.681, 20.688], [7.522, 0.772, 21.113], [10.132, 9.585, 24.407], [3.701, 6.015, 20.746], [0.781, 7.833, 24.827], [0.775, 0.837, 24.829], [4.881, 2.586, 24.406], [1.462, 2.527, 18.801], [0.78, 4.333, 24.828], [7.639, 4.324, 21.176], [3.588, 7.836, 24.77], [6.43, 2.721, 17.178], [10.13, 2.586, 24.404], [5.209, 0.232, 15.171], [9.706, 6.767, 16.969], [2.916, 3.032, 15.751], [6.355, 9.584, 23.008], [8.878, 6.088, 22.819], [0.947, 6.051, 16.326], [8.312, 0.865, 13.547], [4.772, 6.929, 18.118], [6.695, 9.384, 15.27], [4.443, 2.513, 12.033], [5.516, 4.797, 12.679], [8.321, 7.433, 14.752], [5.118, 5.806, 15.395], [0.101, 9.133, 19.765], [2.579, 5.862, 19.062], [2.386, 8.615, 13.846], [8.111, 2.506, 14.282], [0.2, 6.39, 19.867], [8.028, 6.132, 18.972], [3.839, 9.227, 14.771], [6.263, 0.465, 19.328], [0.046, 5.953, 14.614], [4.554, 5.45, 17.078], [1.07, 9.046, 14.79], [9.41, 3.291, 18.804], [0.518, 4.668, 17.511], [10.255, 2.509, 17.276], [5.766, 0.715, 17.492], [7.967, 6.176, 17.002], [6.509, 4.758, 17.403], [2.769, 9.972, 12.573], [7.661, 9.543, 19.123], [10.175, 4.153, 21.0], [4.57, 6.184, 13.489]]}, "structure_after_r2SCAN": {"cell_angstrom": [10.5, 10.5, 30.0], "elements": "Si Si O O Si O O Si O Si Si Si O O O O Si Si O O O O Si O O O O O Si O Si O O O O O Si O Si O Si O O O O O O O O O Si O Si Si Si Si O Si O O O O O Si Si O O O O O O Si O O O O O O Hf O O O O O Hf O O Hf O Hf O O Hf O O O Hf Hf O Hf Hf O O Hf O O O O Hf Hf O Hf Hf Hf O O O O Hf O O O O O O O Hf O Hf Hf O O Hf O O O O Hf Hf Hf O Hf O O Nb O O O O O O O O O Mo Mo O O O Nb O Nb O O O Nb O Nb O O O O Nb", "tags": "10011110111001011101001010100101101010011100011111101000111000010011101011221221211222222111112112122221121222212121111222111111212221212121112211111111111111111111111111111", "positions_angstrom": [[5.514, 3.324, 11.935], [10.06, 7.42, 6.267], [2.42, 7.739, 7.406], [3.669, 7.768, 9.568], [8.679, 5.748, 14.389], [0.722, 3.559, 9.423], [3.854, 6.789, 11.769], [6.4, 3.985, 6.814], [7.007, 0.514, 11.046], [2.782, 2.703, 12.644], [1.431, 0.196, 12.025], [7.18, 6.887, 5.961], [9.618, 8.591, 7.319], [2.999, 3.149, 14.166], [2.889, 2.609, 8.33], [0.651, 9.081, 9.581], [1.165, 4.524, 10.668], [7.557, 3.704, 9.565], [6.654, 5.325, 5.871], [10.4, 4.919, 11.543], [2.307, 5.9, 5.61], [6.117, 7.909, 5.23], [7.198, 8.129, 14.156], [0.992, 3.598, 6.804], [4.158, 4.912, 9.795], [8.722, 7.001, 5.401], [9.372, 7.378, 10.818], [6.251, 1.048, 8.378], [8.091, 9.01, 7.684], [6.156, 6.991, 13.619], [3.432, 8.661, 8.256], [1.918, 0.624, 10.53], [1.587, 1.581, 12.834], [0.709, 1.144, 8.251], [6.213, 3.377, 10.464], [4.889, 4.062, 7.383], [9.098, 5.825, 11.342], [2.571, 5.163, 8.084], [4.986, 8.916, 5.855], [1.009, 7.694, 12.055], [1.445, -0.034, 9.136], [7.637, 4.776, 15.213], [0.806, 8.001, 5.363], [0.138, 6.085, 7.028], [6.625, 2.439, 6.232], [6.684, 2.94, 13.03], [8.262, 2.198, 9.5], [8.41, 5.718, 12.796], [-0.053, 9.972, 11.838], [8.231, 4.99, 10.265], [3.396, 6.33, 10.289], [2.778, 10.134, 8.248], [0.048, 8.513, 11.026], [1.266, 2.675, 8.139], [3.678, 4.028, 8.45], [6.469, 0.862, 6.753], [5.402, -0.117, 12.955], [6.933, -0.15, 12.508], [9.228, 2.849, 14.166], [7.447, 4.266, 8.013], [7.717, 10.283, 6.697], [4.834, 8.659, 7.462], [3.55, 8.438, 5.169], [7.423, 0.769, 9.51], [1.484, 5.181, 6.858], [7.299, 7.582, 7.447], [2.212, 3.793, 11.628], [8.079, 9.8, 9.121], [5.822, 1.403, 15.264], [5.354, 0.035, 5.828], [7.608, 8.899, 12.754], [2.321, 7.546, 5.791], [6.985, 6.972, 21.25], [7.938, 2.079, 16.394], [2.59, 3.502, 24.986], [5.035, 6.997, 25.034], [3.875, 0.194, 20.456], [5.355, 5.245, 23.222], [6.472, -0.003, 23.502], [1.516, 3.59, 21.35], [2.634, 5.242, 23.026], [1.569, 8.845, 19.292], [1.743, 7.013, 21.21], [7.889, 8.744, 23.025], [6.472, 3.496, 23.508], [7.843, 6.997, 24.982], [2.589, -0.002, 24.977], [1.223, 6.994, 23.503], [5.03, -0.008, 25.027], [0.131, 3.609, 19.858], [1.283, -0.149, 21.381], [9.545, 0.008, 17.91], [2.761, 9.055, 20.915], [6.318, 6.914, 17.286], [7.836, -0.001, 24.978], [3.841, 2.599, 17.1], [0.549, 6.993, 19.405], [9.137, 5.244, 24.611], [0.951, 6.836, 17.414], [1.223, 3.496, 23.508], [3.888, 8.743, 24.605], [5.354, 1.747, 23.219], [0.109, 8.745, 23.224], [5.58, 6.82, 19.379], [2.44, 6.24, 13.896], [5.034, 3.492, 25.037], [1.818, 5.951, 10.269], [7.882, 1.75, 23.025], [3.886, 5.243, 24.613], [1.22, -0.003, 23.506], [2.633, 1.753, 23.027], [7.95, 5.036, 20.959], [6.475, 6.994, 23.507], [0.152, -0.194, 19.701], [0.104, 5.244, 23.216], [0.462, 1.793, 16.142], [2.146, 4.386, 16.378], [3.09, 0.389, 15.402], [7.76, 1.864, 20.775], [7.841, 3.502, 24.983], [2.636, 8.742, 23.021], [0.103, 1.745, 23.216], [6.377, 1.425, 19.179], [4.334, 8.347, 19.823], [4.576, 5.65, 20.639], [9.024, 0.202, 20.807], [7.942, 8.886, 20.91], [6.562, -0.03, 21.297], [9.136, 8.744, 24.612], [2.732, 5.199, 20.96], [-0.215, 6.993, 25.033], [-0.221, -0.003, 25.035], [3.885, 1.745, 24.612], [0.604, 1.706, 19.073], [-0.216, 3.493, 25.034], [6.655, 3.49, 21.358], [2.592, 6.996, 24.976], [5.804, 1.86, 17.203], [9.134, 1.746, 24.61], [4.789, -0.438, 14.782], [9.063, 5.962, 17.239], [2.372, 2.112, 15.734], [5.359, 8.744, 23.214], [7.882, 5.247, 23.025], [0.404, 5.285, 16.625], [7.89, 0.719, 13.578], [4.082, 5.878, 18.141], [6.471, 9.086, 15.213], [4.241, 2.312, 11.978], [5.002, 4.694, 12.593], [8.432, 7.312, 14.805], [4.569, 5.46, 15.3], [-0.877, 8.344, 19.976], [1.59, 5.137, 19.32], [2.021, 7.996, 13.622], [7.673, 2.293, 14.438], [-0.808, 5.581, 20.08], [7.06, 5.288, 19.127], [3.863, 8.23, 14.256], [5.364, -0.292, 19.474], [-0.295, 5.38, 14.855], [4.028, 4.653, 16.841], [0.924, 8.413, 14.807], [8.685, 2.57, 19.026], [-0.12, 3.826, 17.689], [9.648, 1.766, 17.489], [4.992, 0.002, 17.648], [7.313, 5.444, 17.174], [5.914, 3.933, 17.151], [2.45, 9.68, 12.743], [6.73, 8.755, 19.32], [9.2, 3.372, 21.273], [4.449, 6.252, 13.508]]}, "run_times": ["melt and quench of 2 cells with the learned potential PET-MAD, 64 runs (173 atoms): 2,499 to 8,274 s each on 4 vCPUs (AMD EPYC, Intel Xeon).", "r²SCAN relaxation, 127 runs (173 atoms): 129 to 1,338 s each on 16 vCPUs (AMD EPYC, Intel Xeon).", "HSE06 single point, 4 runs (173 atoms): 445 to 1,099 s each on 16 vCPUs (AMD EPYC, Intel Xeon)."]}